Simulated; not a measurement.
{"formula": "Ag2CuF4", "space_group": "Cmmm", "property": "lattice thermal conductivity", "of": {"temperature_K": 300}, "method": {"name": "harmonic phonons by finite displacements in r²SCAN", "program": "Our DFT code for the forces and phonopy 4.13 for the interpolation, with our own scripts for the force constants and sums", "known_error": "In our tests of r²SCAN, 11 of 136 crystals with a measured structure had an imaginary mode, and in 7 crystals whose lowest mode was at 20i to 73i cm⁻¹, VASP's lay within 9 cm⁻¹ of it."}, "notes": ["The remaining notes are on the crystal's structure and ground state.", "r²SCAN can choose the wrong magnetic order, or give one to a crystal that really has none."], "caution": "Some of these results are doubtful; see the notes after them.", "structure": {"cell": {"a": 7.73, "b": 9.195, "c": 3.159}, "sites": [["Ag", "4e", 0.25, 0.25, 0], ["Cu", "2c", 0.5, 0, 0.5], ["F", "4g", 0.3196, 0, 0], ["F", "4j", 0, 0.2955, 0.5]], "relaxed_in": "r²SCAN", "starting_structure": "a calculated one from the Alexandria database"}, "values": {"conductivity_W_per_m_K": null}, "ground_state": {"method": "r²SCAN", "program": "our DFT code", "energy_above_hull_meV_per_atom": 60, "magnetic_order": "antiferromagnetic", "kind_of_order_is_decided_in_this_method": false}, "notes_on_the_results": {"notes": ["No conductivity was calculated, since the Boltzmann equation needs every phonon to be real.", "There are imaginary modes at 8 of the 9 wavevectors that were calculated. The lowest calculated mode is 202i cm⁻¹ at Γ. It has 100% of its kinetic energy on F, and moves the atoms mostly along c. F moves furthest. So the crystal would distort at 0 K, unless zero-point motion prevents it. Heat can make such a structure stable, which harmonic phonons can't show.", "The remaining notes are on the crystal's structure and ground state.", "The crystal lies 60 meV per atom above another structure of this formula, one from our own calculations in space group P2_1/c.", "The magnetic order is undecided, since the lowest states are too close to rank with confidence.", "The gap depends on the order: in r²SCAN and on the same k-points, another state, with a net moment of 1.0 μB per formula unit, has a gap that is 0.11 eV narrower.", "Without a U, the gap in r²SCAN of a compound with moments on an open d shell can be several times too narrow."]}, "run_times": {"this_property": ["Our DFT code, r²SCAN single point, 51 runs (spin-polarised): from 25 s (14 atoms, 288 k-points) to 8.1 min (56 atoms, 72 k-points) on 16 vCPUs (AMD EPYC), summing to 2.2 h.", "Our DFT code, PBEsol+U single point, 6 runs (14 atoms, spin-polarised): from 8 s (20 k-points, light settings) to 30 s (160 k-points) on 4 vCPUs (AMD EPYC), summing to 98 s.", "Our DFT code, PBEsol+U search for the lowest filling of the orbitals, 2 runs (14 atoms, 12 k-points, spin-polarised, light settings): 7 to 29 s each on 4 vCPUs (AMD EPYC).", "Our DFT code, PBEsol+U relaxation (14 atoms, 84 k-points, spin-polarised, 6 steps): 14 s on 16 vCPUs (AMD EPYC).", "Our DFT code, PBEsol+U single point with band energies (14 atoms, 162 k-points, bands at 118 k-points, spin-polarised): 18 s on 16 vCPUs (AMD EPYC).", "Our DFT code, PBEsol+U single point with band energies (14 atoms, 162 k-points, bands at 8 k-points, spin-polarised): 23 s on 4 vCPUs (AMD EPYC).", "Our DFT code, PBEsol+U DFPT permittivity and Born charges with their ground state (14 atoms, 162 k-points, further k-points of its own for the field's response, spin-polarised): 98 s on 16 vCPUs (AMD EPYC).", "phonopy, phonon spectrum and thermal properties from given force constants (7 atoms): 3 s on 4 vCPUs (AMD EPYC).", "phonopy, phonon density of states from given force constants (7 atoms): 3 s on 4 vCPUs (AMD EPYC).", "Together these used 36 vCPU-hours."]}}